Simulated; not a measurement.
{"formula": "YRu2Ga2B", "space_group": "P4/mmm", "property": "orbital make-up of the electronic states", "method": {"name": "r²SCAN, with Löwdin's projections of the states", "program": "our DFT code", "known_error": "In our tests on 61 crystals, our DFT code and VASP agreed within 0.05 eV on a centre and 1 point on a share nine times in ten, but another choice of orbitals often changes a share by 10 to 60% of itself, and typically moves a centre by 0.1 eV, or by 0.3 for an early metal's d and 0.7 for a metal's p."}, "notes": ["Our DFT code projects the states on free atoms' orbitals, made orthogonal by Löwdin's method, and our own script averages over energy, so counts and shares are approximate.", "A shell's centre is the mean energy of the middle 80% of its filled states, over all its element's atoms, and its marks are the means around their 10% and 90% points. Its count includes its share of the bonds, so a formally empty shell has one too.", "Energies are from the Fermi level, and states are counted down to −12 eV, or −17 for Y 4d, Ga 4s, Ga 4p and B 2p. A shell may have gaps between its marks, so its centre is a mean and needn't be a level. Weight in a distant band can pull a mark far out, and the centre too.", "Densities of states are of both spins, and are converged to about 5%, except beside narrow peaks and in dips. Those at the Fermi level are averaged over about 0.1 eV, so beside a steep edge they take in its tail.", "The rest of the states lies in shells that aren't named, such as most elements' outer s, or in no orbital, as between the atoms. Most metals' empty p shells aren't projected on, so their neighbours' counts and shares take in part of that weight.", "The d shell of Y is wide enough to take in part of the neighbours' states, so its weight in the filled states and at the Fermi level can be too high."], "values": {"filled_shells": {"Y 4d": {"electrons_per_atom": 1.9, "centre_eV": -2.93, "lower_mark_eV": -7.5, "upper_mark_eV": -0.6}, "Ru 4d": {"electrons_per_atom": 7.3, "centre_eV": -2.82, "lower_mark_eV": -5.8, "upper_mark_eV": -0.8}, "Ga 4s": {"electrons_per_atom": 1.0, "centre_eV": -7.28, "lower_mark_eV": -9.1, "upper_mark_eV": -4.0}, "Ga 4p": {"electrons_per_atom": 2.2, "centre_eV": -3.3, "lower_mark_eV": -7.3, "upper_mark_eV": -1.0}, "B 2p": {"electrons_per_atom": 2.3, "centre_eV": -3.97, "lower_mark_eV": -6.2, "upper_mark_eV": -1.6}}, "states_at_the_fermi_level_per_eV_per_atom": 0.28, "mean_states_per_eV_per_atom_in_ranges_from_the_fermi_level": {"−1.5 to 0 eV": 0.55, "−0.3 to 0 eV": 0.34, "0 to 0.3 eV": 0.29, "0 to 1.5 eV": 0.44}, "shares_at_the_fermi_level_percent": {"Ru 4d": 49, "Ga 4p": 21, "Y 4d": 19, "B 2p": 4, "Ga 4s": 2, "the rest": 5}, "states_at_the_fermi_level_per_eV_per_atom_of_its_element": {"Y 4d": 0.32, "Ru 4d": 0.42, "Ga 4s": 0.02, "Ga 4p": 0.18, "B 2p": 0.066}}, "structure": {"cell": {"a": 4.159, "c": 5.408}, "sites": [["Y", "1a", 0, 0, 0], ["Ru", "2e", 0, 0.5, 0.5], ["Ga", "2h", 0.5, 0.5, 0.2284], ["B", "1b", 0, 0, 0.5]], "relaxed_in": "r²SCAN", "starting_structure": "a calculated one, made by putting other elements into a structure from the Materials Project or the Crystallography Open Database and relaxing it with the learned potential PET-OMat"}, "ground_state": {"method": "r²SCAN", "program": "our DFT code", "energy_above_hull_meV_per_atom": 0, "magnetic_order": "none"}, "notes_on_the_results": {"notes": ["Within 1.5 eV of the Fermi level the density of states, per eV and atom and averaged over about 0.1 eV, is highest (0.82) at the upper end of that range. Within 1.5 eV of the Fermi level it is lowest (0.26) at +0.85 eV."]}, "run_times": {"this_property": ["Our DFT code, r²SCAN single point with density of states (6 atoms, 567 k-points, 3,072-point k-mesh for the density of states): 34 s on 4 vCPUs (AMD EPYC)."]}}